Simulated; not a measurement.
{"formula": "Sn4SeS5", "space_group": "C2/m", "property": "optical response and colour of a metal", "method": {"name": "r²SCAN+rVV10", "program": "dft", "known_error": "In our tests on 21 metals, its reflectance near 633 nm missed the measured one by 4 percentage points in the median, but by 19 to 28 in copper, TiN and AuAl₂, and in an earlier test by 38 in VN."}, "notes": ["The spectrum is that of independent particles, without local fields or spin–orbit coupling. The free electrons' damping isn't calculated, but taken as 0.1 eV. The transitions between bands are smeared by 0.1 eV, and their lifetimes, which would smooth peaks and dips, are left out.", "A reflectance is a flat surface's at normal incidence, and the colour is that of its mirror reflection in daylight. They and ε are means over polarisations. The film is free-standing and has that mean ε, and the sunlight is AM1.5G. The sphere is far smaller than the wavelength, and a value for a range is a mean over photon energy.", "The lowest plasmon is taken as the first energy at which ε₁ rises through zero with an ε₂ under 2, or under 5 if that zero is sharp. The strongest peak of energy loss can lie far higher. Over 8 eV ε₁ often grazes zero, so the plasmon can be many eV wide, and another zero could have counted. Its energy hasn't been tested against measurement."], "values": {"unscreened_plasma_energy_of_free_electrons_eV": 2.89, "least_unscreened_plasma_energy_over_polarisations_eV": 1.1, "polarisation_of_plasmon_and_onset": "in the direction in which the crystal conducts best", "lowest_plasmon_eV": 16.92, "interband_onset_eV": null, "reflectance_percent": {"450 nm": 35, "550 nm": 34, "633 nm": 30, "650 nm": 29}, "permittivity_at_633_nm": {"ε1": 7.3, "ε2": 6.8}, "interband_ε2": {"0.5 eV": 21, "0.75 eV": 18, "1 eV": 8.4, "1.25 eV": 6.8, "1.5 eV": 6.0, "2 eV": 6.7, "3 eV": 8.4, "5 eV": 10}, "colour_CIELAB": {"L*": 65, "a*": -4, "b*": -2, "C*": 4}, "sunlight_absorbed_by_an_opaque_piece_percent": 62, "daylight_through_a_10_nm_film_percent": 45, "width_of_hyperbolic_range_eV": 0.26, "absorption_of_a_small_sphere_in_water_um2_per_um3": {"400 to 700 nm": 13, "700 to 1350 nm": 11}, "mean_interband_ε2_from_800_to_2500_nm": 12}, "structure": {"cell": {"a": 16.766, "b": 3.754, "c": 8.344, "beta": 101.52}, "sites": [["Sn", "4i", 0.1722, 0, 0.0886], ["Sn", "4i", 0.4932, 0, 0.7251], ["Se", "2a", 0, 0, 0], ["S", "2c", 0, 0, 0.5], ["S", "4i", 0.3272, 0, 0.1384], ["S", "4i", 0.3336, 0, 0.701]], "relaxed_in": "r²SCAN+rVV10", "starting_structure": "a calculated one from the Alexandria database"}, "ground_state": {"method": "r²SCAN+rVV10", "program": "dft", "energy_above_hull_meV_per_atom": 104, "magnetic_order": "none"}, "notes_on_the_results": {"notes": ["The free electrons' plasma energy is 2.89 eV (3.8 along b, 3.0 along c and 1.1 perpendicular to the bc plane). The plasmon is given for light polarised in the direction in which the crystal conducts best. That polarisation's ε₁ first rises through zero at 1.43 eV, but with an ε₂ of 4.1 that is too damped to count as a plasmon. With such a loss a zero counts only if its width is under a fifth of its energy, and this one's width is 0.65 eV. The lowest zero that is sharp, or has little loss, is the plasmon at 16.92 eV.", "Up to 8 eV, the mean ε₂ of the transitions between bands has local peaks of 21 at 0.6 eV, 9.4 at 2.6 eV and 10 at 4.8 eV. For light polarised in the direction in which the crystal conducts best, the ε₂ of the transitions between bands is already over 1 at 0.3 eV, the lowest energy that is looked at, so no onset is given. A clear window, in which it stays under 1 just above the plasmon, is looked for only where the plasmon lies under 5 eV.", "At 633 nm, by axis, ε is 6.3 + 6.0i at 46° from a, 7.2 + 4.8i along b and 8.5 + 9.6i at 35° from c. Depending on the polarisation, the reflectance runs from 25 to 38%, a contrast of 12 points by the unrounded values.", "Between 0.5 and 5 eV, a small sphere of it in water absorbs with its most prominent peak at 1.23 eV, where its cross-section for each volume is 14 μm² per μm³ and ε is −3.2 + 4.9i for the polarisation that absorbs most. By 5 eV that cross-section has risen further, to 44. The sphere's plasmon needs ε₁ near −3.5 and a small ε₂.", "From 0.3 eV, the lowest energy that is looked at, to 0.56 eV the crystal is hyperbolic: ε₁ is negative for one polarisation and positive for another, and in both larger in size than ε₂. The loss matters least at 0.31 eV, where ε is −115 + 52i along b and 15 + 6.4i perpendicular to the bc plane. Its upper end is set by the negative ε₁, and just beyond it ε is −25 + 25i along b."]}, "run_times": {"this_property": ["r²SCAN+rVV10 single point with independent-particle optics (10 atoms, 270 k-points, 124 bands, k·p interpolation between the k-points): 29 s on 16 vCPUs (AMD EPYC)."]}}